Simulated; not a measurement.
{"formula": "CoO2", "space_group": "P-3m1", "property": "effective masses", "method": {"name": "r²SCAN+U+rVV10 without spin–orbit coupling or phonons, as the bare bands' conductivity masses, averaged over each edge's carriers at 300 K", "program": "The DFT code and BoltzTraP2 26.3.1"}, "notes": ["A carrier's mass is the harmonic mean over directions.", "The distance to the next band is the least at one k-point, among the states within 0.1 eV of the edge.", "The masses are averaged over magnetic domains.", "The moments are held in their order, which a real crystal may have lost at 300 K. Another order, even of nearly the same energy, can halve or double a heavy mass.", "Values are capped at 50 mₑ. A heavier mass is only rough, and the interpolation's noise can make it far too light.", "These masses can depend strongly on the U, and with the same U two codes differed by a quarter in one of our tests. Real carriers in such a crystal may hop as small polarons, which are left out.", "The remaining notes are on the crystal's structure and ground state.", "A real form can lie above another if it is made at high pressure or temperature. DFT can also misrank two forms, as r²SCAN puts rutile above anatase, and hcp Co above bcc.", "In our tests on oxides, the gap in r²SCAN with a U missed measured ones by 0.5 eV on average, and was about as often too wide as too narrow.", "r²SCAN+U+rVV10 can choose the wrong magnetic order, or give one to a crystal that really has none."], "caution": "Some of these results are doubtful; see the notes after them.", "structure": {"cell": {"a": 2.803, "c": 4.345}, "sites": [["Co", "1a", 0, 0, 0], ["O", "2d", "1/3", "2/3", 0.2145]], "relaxed_in": "r²SCAN+U+rVV10 (U = 2.3 eV on Co)", "starting_structure": "a calculated one from the Materials Project"}, "values": {"electron_mass_mₑ": 4.2, "electron_masses_by_direction_mₑ": {"in the ab plane": 2.9, "along c": "over 50"}, "electron_density_of_states_mass_mₑ": 9.1, "effective_density_of_conduction_states_at_300_K_per_cm3": 6.9e+20, "distance_to_the_next_conduction_band_of_its_spin_eV": 0.84, "hole_mass_mₑ": 1.6, "hole_masses_by_direction_mₑ": {"in the ab plane": 1.7, "along c": 1.5}, "hole_density_of_states_mass_mₑ": 3.8, "effective_density_of_valence_states_at_300_K_per_cm3": 1.9e+20, "distance_to_the_next_valence_band_of_its_spin_eV": 0.39}, "ground_state": {"method": "r²SCAN+U+rVV10", "program": "dft", "energy_above_hull_meV_per_atom": 201, "magnetic_order": "antiferromagnetic", "kind_of_order_is_decided_in_this_method": false}, "notes_on_the_results": {"notes": ["Electrons: 2.85 mₑ in the ab plane and 94 along c, with a harmonic mean of 4.21. Their density-of-states mass, with all bands and valleys, is 9.14 mₑ. At the edge's own wavevector, the next band of its spin lies 1.26 eV higher. Among the states within 0.1 eV of the edge, that vertical distance falls to about 0.84 eV.", "The magnetic cell is twice as large as the crystal's primitive cell. That folds the bands, so the next band can be the same one, brought from another wavevector.", "The remaining notes are on the crystal's structure and ground state.", "Another structure of this formula, one from our own calculations in space group Pnnm, lies 86 meV per atom below the crystal.", "The magnetic order is undecided, since the states that were compared may fill their orbitals differently.", "In its magnetic order, a distortion strains the crystal by up to 0.9%, which is averaged out in the structure that is given."], "on_the_method": {"known_error": "We have no test on magnets or on bands as narrow as its electrons', whose masses depend strongly on the functional and the U, and whose real carriers often hop as small polarons."}}, "run_times": {"this_property": ["r²SCAN+U+rVV10 single point with band energies, 6 runs (6 atoms, 972 k-points, spin-polarised): from 9 s (bands at 2 k-points) to 18 s (bands at 310 k-points) on 16 vCPUs, summing to 74 s.", "BoltzTraP2, band interpolation and Boltzmann transport (6 atoms, 6 bands, 796 irreducible k-points): 25 s on 4 vCPUs (Intel Xeon).", "Together these used 21 vCPU-minutes."]}}